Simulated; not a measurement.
{"material": "amorphous SiO₂/largely crystalline HfO₂ with an oxide layer of 75% Li and 25% Pb", "family": "dipole layers between amorphous silica and largely crystalline hafnia", "design": {"dopant": "Li", "codopant": "Pb", "share": 25}, "added_cations_1e14_per_cm2": {"Li": 5.44, "Pb": 1.81}, "method": "Learned potentials made this structure. NEP89 quenched the two films, and PET-MAD relaxed them, and then, with every mass set to 25 u, melted the middle of the stack at 5000 K, held it at 3200 K for 4.5 ps, cooled it to 1400 K in 9 ps and then to 100 K, and relaxed it. r²SCAN at 500 eV (PAW, Γ point, dipole correction) then relaxed it for up to 12 steps, towards 0.12 eV/Å. Atoms tagged 0 stayed where the potentials put them, and those tagged 2 moved as one body. The undoped stacks' and crystalline oxides' values were calculated beforehand in the DFT code, with the same PAW files. A threshold shift is the vacuum step of a blank, which is the same stack with a layer of HfO₂, less this stack's.", "check_against_measurements": "This method missed its check: for six elements, differences between mean shifts were 0.32 V off, where 0.25 was allowed and predicting no change gives 0.44. That supports a large change's direction, and not its size. The other quantities are unchecked. No measured shift was compared for Li. No measured shift was compared for Pb.", "limits": "There is no silicon channel, gate metal or fixed charge, and the layer was put at the interface by hand. The potentials have no explicit long-range electrostatics. PET-MAD's energies favour large dipoles more than r²SCAN's do, so it probably exaggerates differences between layers. The slab's free faces can set its gap. The melt's height is fixed by an assumed volume for each oxide, which the added thickness mostly repeats.", "note": "This is one small glass. Its step scatters from glass to glass by 0.6 to 1.2 V, depending on the layer, so only the mean of many is a prediction. A state's shares are as the DFT code divides it among the atoms, and another division would give other shares.", "zero_of_the_shifts": "The blank only adds HfO₂ to HfO₂, which should shift nothing, yet its vacuum step lies 0.26 ± 0.05 V from that of the stack with no layer, for an unknown cause. So the zero of these shifts is unsure by about that much, and those from the blank were mostly more negative than the measured ones.", "threshold_shift_of_all_cells_V": {"mean": -0.996, "standard_error": 0.079, "cells": 126, "mean_from_the_stack_with_no_layer": -0.726}, "r2SCAN": {"vacuum_step_hafnia_less_silica_eV": 1.403, "slab_gap_eV": 3.006, "highest_filled_state_shares": {"O": 0.95, "Si": 0.0, "Hf": 0.05, "Li": 0.0, "Pb": 0.0}, "lowest_empty_state_shares": {"O": 0.72, "Si": 0.25, "Hf": 0.0, "Li": 0.03, "Pb": 0.0}, "threshold_shift_V": -2.574, "largest_force_left_eV_per_angstrom": 1.603, "dopants": {"Li": {"effective_coordination_number": 2.62, "oxygen_bond_angstrom": 1.887, "share_of_its_oxygens_on_Si": 0.47, "share_of_its_oxygens_on_Hf": 0.6}, "Pb": {"effective_coordination_number": 3.79, "oxygen_bond_angstrom": 2.337, "share_of_its_oxygens_on_Si": 0.0, "share_of_its_oxygens_on_Hf": 1.0}}, "Si_O_Si_bridges": 45, "oxygens_on_one_Si": 6, "O_O_bonds": 0}, "structure_from_the_learned_potentials": {"cell_angstrom": [10.5, 10.5, 28.0], "elements": "O O O O O Si Si O O O O O O O Si O O Si O O O Si Si Si Si O O Si O O O Si O Si O O O O O O O Si O O O Si O Si O O Si Si O O Si O Si O O Si Si O O O Si O Si O O Si O Si Hf Hf Hf Hf Hf O O O O Hf O O Hf O Hf Hf Hf O O O O Hf O Hf O O O O O O O O O O O O O O O Hf Hf O Hf O Hf O O O Hf O Hf O O O O Hf O Hf O Hf Hf Hf O O O O O O O O O Hf Li O Pb O O Li Li O Li Li Li O Pb", "tags": "1110111100111110000111101000101100000110110110000100000100101100011000012121212121222121221112221112222122112112122122121111221111112122122122111111111111111", "positions_angstrom": [[4.789, 0.02, 14.222], [2.369, 8.154, 10.705], [2.17, 4.777, 10.081], [6.349, 4.383, 5.779], [6.976, 8.934, 9.361], [1.647, 8.309, 12.231], [1.714, 3.967, 11.466], [7.456, 7.427, 11.46], [3.03, 7.819, 6.131], [0.044, 4.913, 8.509], [10.233, 0.252, 10.056], [8.04, 3.348, 12.134], [8.344, 9.915, 11.582], [5.641, 2.6, 12.83], [3.266, 10.298, 13.799], [4.617, 9.996, 6.3], [5.6, 1.878, 5.785], [1.66, 4.864, 8.566], [2.139, 3.711, 7.533], [0.954, 6.923, 12.494], [8.578, 5.336, 10.609], [6.443, 3.357, 11.717], [2.492, 9.118, 9.432], [7.954, 4.515, 6.043], [7.085, 6.016, 10.73], [3.749, 8.804, 8.48], [10.024, 2.492, 7.465], [2.183, 3.877, 5.912], [6.076, 5.021, 11.545], [4.959, 3.397, 7.858], [0.501, 9.481, 12.154], [9.187, 3.915, 11.194], [3.728, 3.622, 5.483], [8.817, 10.15, 6.179], [9.662, 0.844, 5.448], [1.021, 2.878, 5.317], [1.15, 9.013, 8.478], [6.443, 2.878, 10.125], [6.455, 6.383, 9.284], [2.187, 6.271, 7.97], [0.131, 4.324, 11.751], [2.941, 1.329, 10.976], [5.723, 0.973, 8.258], [9.453, 8.328, 9.851], [2.523, 0.152, 9.947], [6.803, 7.678, 8.33], [1.872, 5.429, 5.504], [10.202, 9.527, 8.962], [5.679, 7.827, 7.161], [3.059, 0.88, 12.5], [5.149, 3.364, 6.231], [10.038, 2.383, 5.837], [9.385, 9.998, 7.68], [8.171, 4.303, 7.659], [5.798, 0.552, 6.676], [4.108, 2.088, 10.141], [9.48, 3.697, 8.407], [8.848, 3.365, 5.297], [0.21, 3.062, 14.522], [4.233, 8.568, 6.966], [8.012, 8.704, 10.61], [9.394, 2.988, 9.853], [7.244, 10.468, 6.296], [8.555, 5.945, 5.527], [9.135, 7.288, 6.246], [2.752, 4.387, 12.548], [5.311, 2.331, 9.079], [8.223, 7.359, 7.605], [0.26, 7.228, 6.424], [1.817, 6.752, 6.459], [8.934, 8.699, 5.444], [9.87, 0.049, 11.73], [0.936, 1.408, 22.267], [5.202, 4.908, 18.654], [3.531, 3.158, 21.182], [2.621, 10.04, 17.132], [8.779, 6.658, 21.159], [6.225, 10.321, 18.639], [2.414, 4.907, 20.886], [4.104, 8.464, 16.979], [7.659, 4.909, 20.874], [2.572, 3.344, 17.386], [4.902, 3.162, 22.655], [7.344, 10.153, 22.692], [6.196, 1.407, 22.278], [9.083, 1.69, 16.7], [3.532, 6.66, 21.179], [7.598, 3.224, 17.118], [8.777, 10.158, 21.158], [2.088, 3.156, 22.703], [2.304, 0.132, 15.052], [1.483, 8.313, 17.446], [9.189, 6.552, 18.986], [6.196, 4.908, 22.275], [10.146, 3.158, 22.634], [0.94, 4.906, 22.269], [1.006, 0.321, 17.853], [7.058, 8.292, 17.171], [8.882, 3.172, 18.956], [4.941, 1.414, 20.697], [4.941, 8.408, 20.695], [7.345, 6.658, 22.69], [2.087, 6.659, 22.696], [9.051, 10.21, 19.039], [7.66, 8.408, 20.871], [10.188, 1.412, 20.677], [7.616, 3.081, 14.97], [2.619, 3.515, 15.388], [10.189, 8.412, 20.679], [7.714, 0.487, 14.291], [0.888, 3.003, 18.426], [6.198, 8.406, 22.274], [7.746, 6.54, 17.598], [7.344, 3.159, 22.692], [0.94, 8.409, 22.266], [6.267, 3.118, 18.714], [3.529, 10.161, 21.178], [4.9, 10.161, 22.65], [3.774, 6.654, 19.027], [2.086, 10.159, 22.699], [6.131, 1.459, 14.589], [1.366, 5.313, 17.482], [5.062, 1.42, 18.506], [3.764, 3.253, 19.084], [10.147, 6.659, 22.633], [4.9, 6.66, 22.655], [6.537, 5.016, 17.002], [5.368, 8.524, 18.557], [9.872, 1.333, 12.618], [2.76, 6.845, 17.201], [2.868, 8.844, 13.157], [10.257, 4.765, 18.541], [8.777, 3.159, 21.159], [10.037, 1.354, 18.519], [2.413, 1.411, 20.884], [10.188, 4.907, 20.681], [6.101, 1.763, 16.598], [2.415, 8.412, 20.885], [4.939, 4.913, 20.696], [3.718, 10.116, 18.986], [10.144, 10.164, 22.632], [7.66, 1.408, 20.88], [3.477, 1.497, 17.191], [9.174, 1.91, 14.626], [7.759, 9.956, 17.691], [9.047, 4.882, 16.943], [0.767, 5.264, 14.767], [2.786, 6.432, 15.231], [1.688, 2.405, 10.922], [10.234, 6.599, 11.184], [3.779, 5.603, 11.606], [3.941, 4.908, 17.112], [0.097, 8.811, 18.813], [1.813, 2.101, 14.549], [0.514, 1.792, 9.542], [6.341, 6.625, 18.999], [4.265, 4.87, 14.808]]}, "structure_after_r2SCAN": {"cell_angstrom": [10.5, 10.5, 28.0], "elements": "O O O O O Si Si O O O O O O O Si O O Si O O O Si Si Si Si O O Si O O O Si O Si O O O O O O O Si O O O Si O Si O O Si Si O O Si O Si O O Si Si O O O Si O Si O O Si O Si Hf Hf Hf Hf Hf O O O O Hf O O Hf O Hf Hf Hf O O O O Hf O Hf O O O O O O O O O O O O O O O Hf Hf O Hf O Hf O O O Hf O Hf O O O O Hf O Hf O Hf Hf Hf O O O O O O O O O Hf Li O Pb O O Li Li O Li Li Li O Pb", "tags": "1110111100111110000111101000101100000110110110000100000100101100011000012121212121222121221112221112222122112112122122121111221111112122122122111111111111111", "positions_angstrom": [[4.925, 0.076, 14.117], [2.419, 8.4, 10.731], [2.211, 4.769, 10.055], [6.349, 4.383, 5.779], [6.97, 8.928, 9.359], [1.709, 8.454, 12.232], [1.723, 3.992, 11.433], [7.499, 7.382, 11.426], [3.03, 7.819, 6.131], [0.044, 4.913, 8.509], [10.254, 0.228, 10.06], [8.092, 3.308, 12.086], [8.329, 9.904, 11.56], [5.685, 2.56, 12.779], [3.402, 10.432, 13.699], [4.617, 9.996, 6.3], [5.6, 1.878, 5.785], [1.66, 4.864, 8.566], [2.139, 3.711, 7.533], [1.246, 6.99, 12.426], [8.552, 5.273, 10.493], [6.489, 3.345, 11.699], [2.499, 9.226, 9.387], [7.954, 4.515, 6.043], [7.086, 5.981, 10.69], [3.749, 8.804, 8.48], [10.024, 2.492, 7.465], [2.183, 3.877, 5.912], [6.15, 4.98, 11.54], [4.959, 3.397, 7.858], [0.411, 9.418, 12.212], [9.2, 3.902, 11.132], [3.728, 3.622, 5.483], [8.817, 10.15, 6.179], [9.662, 0.844, 5.448], [1.021, 2.878, 5.317], [1.15, 9.013, 8.478], [6.49, 2.847, 10.096], [6.444, 6.378, 9.256], [2.187, 6.271, 7.97], [0.138, 4.454, 11.614], [2.95, 1.396, 10.85], [5.723, 0.973, 8.258], [9.447, 8.332, 9.818], [2.507, 0.311, 9.722], [6.803, 7.678, 8.33], [1.872, 5.429, 5.504], [10.202, 9.527, 8.962], [5.679, 7.827, 7.161], [3.202, 0.846, 12.301], [5.149, 3.364, 6.231], [10.038, 2.383, 5.837], [9.385, 9.998, 7.68], [8.171, 4.303, 7.659], [5.798, 0.552, 6.676], [4.094, 2.202, 10.066], [9.48, 3.697, 8.407], [8.848, 3.365, 5.297], [0.287, 3.205, 14.202], [4.233, 8.568, 6.966], [8.022, 8.678, 10.595], [9.429, 2.941, 9.826], [7.244, 10.468, 6.296], [8.555, 5.945, 5.527], [9.135, 7.288, 6.246], [2.635, 4.336, 12.64], [5.339, 2.35, 9.069], [8.223, 7.359, 7.605], [0.26, 7.228, 6.424], [1.817, 6.752, 6.459], [8.934, 8.699, 5.444], [9.849, 0.039, 11.708], [1.144, 1.686, 22.096], [5.383, 5.16, 18.482], [3.739, 3.436, 21.011], [2.836, 10.326, 16.985], [8.987, 6.936, 20.988], [6.429, 10.518, 18.571], [2.622, 5.185, 20.716], [4.299, 8.726, 16.773], [7.868, 5.187, 20.703], [2.733, 3.494, 17.345], [5.11, 3.44, 22.485], [7.552, 10.43, 22.521], [6.404, 1.685, 22.107], [9.305, 1.985, 16.541], [3.74, 6.938, 21.008], [7.784, 3.48, 16.962], [8.985, 10.436, 20.987], [2.296, 3.434, 22.532], [2.436, 0.422, 14.883], [1.691, 8.626, 17.284], [9.374, 6.856, 18.778], [6.404, 5.186, 22.105], [10.354, 3.436, 22.463], [1.148, 5.184, 22.098], [1.274, 0.83, 17.51], [7.239, 8.551, 16.991], [9.068, 3.441, 18.757], [5.149, 1.692, 20.526], [5.15, 8.686, 20.524], [7.553, 6.936, 22.519], [2.295, 6.936, 22.525], [9.313, 10.47, 18.82], [7.868, 8.686, 20.7], [10.396, 1.69, 20.506], [7.699, 3.232, 14.804], [2.548, 3.726, 15.367], [10.397, 8.69, 20.508], [7.861, 0.582, 14.228], [1.075, 3.338, 18.414], [6.406, 8.684, 22.103], [7.91, 6.797, 17.398], [7.552, 3.437, 22.521], [1.148, 8.687, 22.096], [6.471, 3.393, 18.528], [3.737, 10.439, 21.008], [5.108, 10.439, 22.48], [3.973, 6.942, 18.806], [2.294, 10.437, 22.529], [6.272, 1.494, 14.565], [1.511, 5.627, 17.333], [5.314, 1.645, 18.377], [3.995, 3.481, 18.942], [10.355, 6.937, 22.462], [5.108, 6.938, 22.484], [6.684, 5.261, 16.788], [5.55, 8.747, 18.39], [9.934, 1.385, 12.484], [2.944, 7.124, 16.992], [2.892, 8.953, 13.194], [10.427, 5.062, 18.396], [8.986, 3.437, 20.988], [10.251, 1.642, 18.368], [2.621, 1.688, 20.713], [10.397, 5.184, 20.51], [6.421, 1.847, 16.534], [2.624, 8.69, 20.715], [5.147, 5.191, 20.525], [3.903, 10.4, 18.789], [10.352, 10.442, 22.462], [7.868, 1.686, 20.71], [3.809, 1.774, 16.976], [9.267, 2.079, 14.514], [7.928, 10.213, 17.557], [9.23, 5.126, 16.748], [0.837, 5.282, 14.877], [2.98, 6.578, 15.022], [1.678, 2.432, 10.903], [10.361, 6.374, 11.552], [2.978, 6.092, 12.401], [4.063, 5.09, 16.973], [0.141, 8.896, 18.632], [1.891, 2.303, 14.443], [0.511, 1.784, 9.562], [6.537, 6.869, 18.81], [4.387, 4.938, 14.75]]}, "run_times": ["melt and quench of 2 cells with the learned potential PET-MAD, 64 runs (157 atoms): 3,296 to 5,521 s each on 4 vCPUs (AMD EPYC, Intel Xeon).", "r²SCAN relaxation, 126 runs (157 atoms): 100 to 691 s each on 16 vCPUs (AMD EPYC, Intel Xeon).", "HSE06 single point, 4 runs (157 atoms): 333 to 671 s each on 16 vCPUs (AMD EPYC, Intel Xeon)."]}